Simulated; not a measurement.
{"formula": "HfTiV2Ge2", "space_group": "I4mm", "property": "electric field gradients and quadrupole couplings", "method": {"name": "r²SCAN", "program": "dft", "known_error": "In our tests on 74 crystals, none a known magnet or with a U, 83 quadrupole couplings lay typically 10% from the measured ones, but small ones can be far off, and in four salts with nearly degenerate d orbitals Fe's Mössbauer splittings were mostly 1.6 to 3 times too large."}, "notes": ["The gradients are for atoms at rest. Vzz is the tensor's principal value of largest size. A coupling is the size of eQVzz/h, for the isotope's tabulated quadrupole moment Q (Stone, IAEA, INDC(NDS)-0833, 2021). A site's number counts its element's sites in the structure's order.", "Spin–orbit coupling is left out, which can move the gradients at and beside Hf. In our tests it moved some heavy elements' by next to nothing, and Bi's in Bi₂Se₃ by over half.", "The gradients are those of the magnetic state, whose order, uneven filling of the orbitals or slight distortion can give a site a gradient or an asymmetry that the structure's symmetry forbids. Where it makes a site's atoms differ, the largest is given. An NQR line leaves out the hyperfine field of that order, which would split it."], "caution": "Some of these results are doubtful; see the notes after them.", "structure": {"cell": {"a": 3.665, "c": 14.204}, "sites": [["Hf", "2a", 0, 0, 0], ["Ti", "2a", 0, 0, 0.3533], ["V", "4b", 0, 0.5, 0.1792], ["Ge", "2a", 0, 0, 0.5467], ["Ge", "2a", 0, 0, 0.8103]], "relaxed_in": "r²SCAN", "starting_structure": "a calculated one from the Open Quantum Materials Database"}, "values": {"sites": {"Hf": {"Vzz_1e21_V_per_m2": -10.6, "asymmetry": 0.0, "isotope": "177Hf", "quadrupole_coupling_size_MHz": 863, "highest_NQR_line_MHz": 185}, "Ti": {"Vzz_1e21_V_per_m2": -2.6, "asymmetry": 0.0, "isotope": "49Ti", "quadrupole_coupling_size_MHz": 15.5, "highest_NQR_line_MHz": 3.32}, "V": {"Vzz_1e21_V_per_m2": -1.42, "asymmetry": 0.21, "Vzz_axis": "at right angles to c", "isotope": "51V", "quadrupole_coupling_size_MHz": 1.79, "highest_NQR_line_MHz": 0.381}, "Ge1": {"Vzz_1e21_V_per_m2": 1.59, "asymmetry": 0.0, "isotope": "73Ge", "quadrupole_coupling_size_MHz": 7.52, "highest_NQR_line_MHz": 1.25}, "Ge2": {"Vzz_1e21_V_per_m2": -2.92, "asymmetry": 0.0, "isotope": "73Ge", "quadrupole_coupling_size_MHz": 13.8, "highest_NQR_line_MHz": 2.31}}}, "ground_state": {"method": "r²SCAN", "program": "dft", "energy_above_hull_meV_per_atom": 17, "magnetic_order": "antiferromagnetic"}, "notes_on_the_results": {"notes": ["By Löwdin's projections, V's d orbitals hold 3.97 electrons, and dxy + dx²−y² − (dxz + dyz)/2 − dz² is −0.09, with z along the axis of Vzz. These counts move charge from anions to cations, so they compare only between sites with like neighbours, and to about 0.03 electron. A positive imbalance makes Vzz more positive, but uneven p orbitals, which aren't counted, often outweigh it.", "At Hf, Ti, Ge1 and Ge2, a coarser mesh of k-points may change the gradient by up to a quarter, or by 0.04 × 10²¹ V/m² where it is small.", "The remaining notes are on the crystal's structure and ground state.", "Only some starts reach its moments, and DFT often gives such a metal moments that the real one lacks, so this one's may not be real."]}, "run_times": {"this_property": ["r²SCAN single point with electric field gradients, 2 runs (12 atoms, spin-polarised): 52 s (484 k-points) and 2.0 min (972 k-points) on 16 vCPUs (AMD EPYC).", "r²SCAN single point (12 atoms, 512 k-points, spin-polarised): 67 s on 16 vCPUs (AMD EPYC).", "Together these used 63 vCPU-minutes."]}}